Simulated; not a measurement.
{"formula": "PbFe2(P2O7)2", "space_group": "P-1", "property": "effective masses", "method": {"name": "r²SCAN+U without spin–orbit coupling or phonons, as the bare bands' conductivity masses, averaged over each edge's carriers at 300 K", "program": "The DFT code and BoltzTraP2 26.3.1"}, "notes": ["A carrier's mass is the harmonic mean over directions.", "The distance to the next band is the least at one k-point, among the states within 0.1 eV of the edge.", "A density-of-states mass is that of one band with both spins which would hold as many carriers.", "Spin–orbit coupling on its heavy atoms can change the masses markedly.", "The moments are held in their order, which a real crystal may have lost at 300 K. Another order, even of nearly the same energy, can halve or double a heavy mass.", "Values are capped at 50 mₑ. A heavier mass is only rough, and the interpolation's noise can make it far too light.", "These masses can depend strongly on the U, and with the same U two codes differed by a quarter in one of our tests. Real carriers in such a crystal may hop as small polarons, which are left out.", "Coordinates of k are in the reciprocal axes of the conventional cell.", "The remaining notes are on the crystal's structure and ground state.", "In our tests on oxides, the gap in r²SCAN with a U missed measured ones by 0.5 eV on average, and was about as often too wide as too narrow.", "r²SCAN+U can choose the wrong magnetic order, or give one to a crystal that really has none."], "caution": "Some of these results are doubtful; see the notes after them.", "structure": {"cell": {"a": 4.819, "b": 7.146, "c": 7.888, "alpha": 89.71, "beta": 87.62, "gamma": 73.23}, "sites": [["Pb", "1a", 0, 0, 0], ["Fe", "1b", 0, 0, 0.5], ["Fe", "1e", 0.5, 0.5, 0], ["P", "2i", 0.0341, 0.3816, 0.2472], ["P", "2i", 0.3827, 0.2301, 0.7021], ["O", "2i", 0.0888, 0.198, 0.3501], ["O", "2i", 0.116, 0.6465, 0.9159], ["O", "2i", 0.1831, 0.0973, 0.7063], ["O", "2i", 0.191, 0.445, 0.6501], ["O", "2i", 0.3084, 0.4374, 0.2079], ["O", "2i", 0.3781, 0.8207, 0.4318], ["O", "2i", 0.4855, 0.2426, 0.8835]], "relaxed_in": "r²SCAN+U (U = 2.5 eV on Fe)", "starting_structure": "a measured one from the Crystallography Open Database"}, "values": {"electron_mass_mₑ": 13, "electron_masses_by_direction_mₑ": {"at 7° from [1−10]": 5.2, "at 16° from [110]": 24, "normal to the ab plane": "over 50"}, "electron_density_of_states_mass_mₑ": 7.5, "effective_density_of_conduction_states_at_300_K_per_cm3": 5.1e+20, "conduction_bottom_at": "zone-boundary point k = (0.5, 0, 0)", "distance_to_the_next_conduction_band_of_its_spin_eV": 0.08, "distance_to_the_conduction_bottom_of_the_other_spin_eV": 0.17, "hole_mass_mₑ": 4.1, "hole_masses_by_direction_mₑ": {"at 17° from [10−1]": 2.7, "at 19° from the normal to the ac plane": 5.0, "at 24° from [101]": 6.3}, "hole_density_of_states_mass_mₑ": 3.4, "effective_density_of_valence_states_at_300_K_per_cm3": 1.6e+20, "valence_top_at": "zone-boundary point k = (0, 0.5, 0)", "distance_to_the_next_valence_band_of_its_spin_eV": 0.08, "distance_to_the_valence_top_of_the_other_spin_eV": 0.03}, "ground_state": {"method": "r²SCAN+U", "program": "dft", "energy_above_hull_meV_per_atom": 0, "magnetic_order": "ferrimagnetic"}, "notes_on_the_results": {"notes": ["Electrons, whose edge lies at the zone-boundary point k = (0.5, 0, 0): 5.18 mₑ at 7° from [1−10], 24.2 at 16° from [110] and 2100 normal to the ab plane, with a harmonic mean of 12.8. Their density-of-states mass, that of one band with both spins which would hold as many carriers as all their valleys do, is 7.49 mₑ. At the edge's own wavevector, the next band of its spin lies 0.16 eV higher. Among the states within 0.1 eV of the edge, that vertical distance falls to about 0.08 eV. The other spin's edge lies about 0.17 eV higher.", "The remaining notes are on the crystal's structure and ground state.", "Its opposed Fe moments are equal, as in an antiferromagnet, and it counts as ferrimagnetic only because no symmetry relates their sites."], "on_the_method": {"known_error": "We have no test on magnets or on bands as narrow as its electrons' and holes', whose masses depend strongly on the functional and the U, and whose real carriers often hop as small polarons."}}, "run_times": {"this_property": ["r²SCAN+U single point with band energies, 5 runs (21 atoms, 160 k-points, spin-polarised): from 29 s (bands at 291 k-points) to 67 s (bands at 320 k-points) on 16 vCPUs (AMD EPYC), summing to 4.0 min.", "BoltzTraP2, band interpolation and Boltzmann transport (21 atoms, 14 bands, 500 irreducible k-points): 14 s on 4 vCPUs (AMD EPYC).", "Together these used 65 vCPU-minutes."]}}